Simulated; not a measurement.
{"formula": "FeTi3V2(PO4)6", "space_group": "R3", "property": "electric field gradients and quadrupole couplings", "method": {"name": "r²SCAN+U (U = 2.5 eV on Fe, 1.4 eV on Ti and 1 eV on V)", "program": "dft", "known_error": "In our tests on 74 crystals, none a known magnet or with a U, 83 quadrupole couplings lay typically 10% from the measured ones, but small ones can be far off, and in four salts with nearly degenerate d orbitals Fe's Mössbauer splittings were mostly 1.6 to 3 times too large."}, "notes": ["The gradients are for atoms at rest. Vzz is the tensor's principal value of largest size. A coupling is the size of eQVzz/h, for the isotope's tabulated quadrupole moment Q (Stone, IAEA, INDC(NDS)-0833, 2021). A site's number counts its element's sites in the structure's order.", "The gradients are those of the magnetic state, whose order, uneven filling of the orbitals or slight distortion can give a site a gradient or an asymmetry that the structure's symmetry forbids. Where it makes a site's atoms differ, the largest is given. An NQR line leaves out the hyperfine field of that order, which would split it.", "The remaining notes are on the crystal's structure and ground state.", "In our tests on oxides, the gap in r²SCAN with a U missed measured ones by 0.5 eV on average, and was about as often too wide as too narrow.", "r²SCAN+U can choose the wrong magnetic order, or give one to a crystal that really has none."], "caution": "The crystal's structure or ground state is in some doubt; see the notes after the results.", "values": {"sites": {"Fe": {"Vzz_1e21_V_per_m2": -18.3, "asymmetry": 0.0}, "Ti1": {"Vzz_1e21_V_per_m2": -0.27, "asymmetry": 0.0, "isotope": "49Ti", "quadrupole_coupling_size_MHz": 1.64, "highest_NQR_line_MHz": 0.351}, "Ti2": {"Vzz_1e21_V_per_m2": 0.39, "asymmetry": 0.0, "isotope": "49Ti", "quadrupole_coupling_size_MHz": 2.36, "highest_NQR_line_MHz": 0.505}, "Ti3": {"Vzz_1e21_V_per_m2": -0.084, "asymmetry": 0.0, "isotope": "49Ti", "quadrupole_coupling_size_MHz": 0.499, "highest_NQR_line_MHz": 0.107}, "V1": {"Vzz_1e21_V_per_m2": -1.03, "asymmetry": 0.0, "Vzz_axis": "along c", "isotope": "51V", "quadrupole_coupling_size_MHz": 1.3, "highest_NQR_line_MHz": 0.279}, "V2": {"Vzz_1e21_V_per_m2": -0.41, "asymmetry": 0.0, "Vzz_axis": "along c", "isotope": "51V", "quadrupole_coupling_size_MHz": 0.514, "highest_NQR_line_MHz": 0.11}, "P1": {"Vzz_1e21_V_per_m2": -3.36, "asymmetry": 0.23}, "P2": {"Vzz_1e21_V_per_m2": -2.45, "asymmetry": 0.68}, "O1": {"Vzz_1e21_V_per_m2": 9.98, "asymmetry": 0.1, "isotope": "17O", "quadrupole_coupling_size_MHz": 6.18, "highest_NQR_line_MHz": 1.85}, "O2": {"Vzz_1e21_V_per_m2": 9.88, "asymmetry": 0.05, "isotope": "17O", "quadrupole_coupling_size_MHz": 6.12, "highest_NQR_line_MHz": 1.83}, "O3": {"Vzz_1e21_V_per_m2": 9.47, "asymmetry": 0.6, "isotope": "17O", "quadrupole_coupling_size_MHz": 5.86, "highest_NQR_line_MHz": 1.66}, "O4": {"Vzz_1e21_V_per_m2": 9.49, "asymmetry": 0.69, "isotope": "17O", "quadrupole_coupling_size_MHz": 5.88, "highest_NQR_line_MHz": 1.64}, "O5": {"Vzz_1e21_V_per_m2": 8.92, "asymmetry": 0.14, "isotope": "17O", "quadrupole_coupling_size_MHz": 5.52, "highest_NQR_line_MHz": 1.65}, "O6": {"Vzz_1e21_V_per_m2": 9.48, "asymmetry": 0.06, "isotope": "17O", "quadrupole_coupling_size_MHz": 5.87, "highest_NQR_line_MHz": 1.76}, "O7": {"Vzz_1e21_V_per_m2": 9.74, "asymmetry": 0.4, "isotope": "17O", "quadrupole_coupling_size_MHz": 6.03, "highest_NQR_line_MHz": 1.76}, "O8": {"Vzz_1e21_V_per_m2": 9.63, "asymmetry": 0.53, "isotope": "17O", "quadrupole_coupling_size_MHz": 5.96, "highest_NQR_line_MHz": 1.7}}}, "structure": {"cell": {"a": 8.609, "c": 20.574}, "sites": [["Fe", "3a", 0, 0, -0.0002], ["Ti", "3a", 0, 0, 0.2108], ["Ti", "3a", 0, 0, 0.5025], ["Ti", "3a", 0, 0, 0.715], ["V", "3a", 0, 0, 0.3583], ["V", "3a", 0, 0, 0.8587], ["P", "9b", 0.0372, 0.3701, 0.7716], ["P", "9b", 0.0432, 0.6718, 0.2738], ["O", "9b", -0.0017, 0.8082, 0.6687], ["O", "9b", 0.0043, 0.1904, 0.1651], ["O", "9b", 0.0204, 0.1831, 0.7818], ["O", "9b", 0.0195, 0.838, 0.2807], ["O", "9b", 0.1234, 0.4574, 0.7092], ["O", "9b", 0.1644, 0.6973, 0.2154], ["O", "9b", 0.1627, 0.6941, 0.5954], ["O", "9b", 0.1624, 0.4906, 0.1037]], "relaxed_in": "r²SCAN+U (U = 2.5 eV on Fe, 1.4 eV on Ti and 1 eV on V)", "starting_structure": "a calculated one from the Materials Project"}, "ground_state": {"method": "r²SCAN+U", "program": "dft", "energy_above_hull_meV_per_atom": 24, "magnetic_order": "ferromagnetic", "kind_of_order_is_decided_in_this_method": false}, "notes_on_the_results": {"notes": ["By Löwdin's projections, V1's d orbitals hold 3.44 electrons, and dxy + dx²−y² − (dxz + dyz)/2 − dz² is +0.17, with z along the axis of Vzz; V2's d orbitals hold 3.43 electrons, and dxy + dx²−y² − (dxz + dyz)/2 − dz² is +0.13, with z along the axis of Vzz. These counts move charge from anions to cations, so they compare only between sites with like neighbours, and to about 0.03 electron. A positive imbalance makes Vzz more positive, but uneven p orbitals, which aren't counted, often outweigh it.", "The remaining notes are on the crystal's structure and ground state.", "The magnetic order is undecided, since the lowest states are too close to rank with confidence.", "The electrons with a U may settle in several states, and this is the lowest that a search found in this cell."]}, "run_times": {"this_property": ["r²SCAN+U single point with electric field gradients (36 atoms, 128 k-points, spin-polarised): 72 s on 16 vCPUs (AMD EPYC).", "r²SCAN+U single point (36 atoms, 128 k-points, spin-polarised): 1.7 min on 16 vCPUs (AMD EPYC).", "Together these used 46 vCPU-minutes."]}}